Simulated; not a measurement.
{"formula": "Co3NiAs4", "space_group": "Pm", "property": "Bader charges", "method": {"name": "r²SCAN, with Bader's analysis of the density", "program": "our DFT code", "known_error": "In our tests on over 100 crystals, our DFT code's and VASP's mean charges of an element differed by 0.01 e in the median, and by about 0.3 e at most, in perchlorates, where our DFT code's match a calculation with all the electrons."}, "notes": ["A Bader charge is not an oxidation state: in a salt it's usually smaller, and in an alloy it also counts how the atoms share the space.", "Our own script averages the atoms' charges, and gives any maximum of the density on a bond between two like atoms of a non-metal or metalloid to those atoms.", "Electrons between the atoms, as in an electride, count as an atom's unless the density has a maximum there.", "The remaining notes are on the crystal's structure and ground state.", "r²SCAN puts the magnetic metals Cr, Fe and Co too low in energy beside many of their compounds, so one that has been made can seem unstable, most of all where that element is among its competing phases.", "r²SCAN can give a metal moments that are too large, or that the real one lacks, and can choose the wrong order."], "caution": "The crystal's structure or ground state is in some doubt; see the notes after the results.", "structure": {"cell": {"a": 5.153, "b": 3.519, "c": 5.966, "beta": 90.16}, "sites": [["Co", "1a", 0, 0, 0], ["Co", "1a", 0.4999, 0, 0.9277], ["Co", "1b", -0.001, 0.5, 0.4211], ["Ni", "1b", 0.4965, 0.5, 0.498], ["As", "1a", 0.2039, 0, 0.6284], ["As", "1a", 0.7124, 0, 0.2938], ["As", "1b", 0.2856, 0.5, 0.1218], ["As", "1b", 0.7917, 0.5, 0.798]], "relaxed_in": "r²SCAN", "starting_structure": "a guess, made by putting other elements into another crystal's structure, and relaxing or resizing it with learned potentials"}, "values": {"mean_charges_e": {"Co": 0.21, "Ni": 0.15, "As": -0.2}, "mean_basin_volumes_Å3": {"Co": 10.6, "Ni": 10.8, "As": 16.4}}, "ground_state": {"method": "r²SCAN", "program": "our DFT code", "energy_above_hull_meV_per_atom": 37, "magnetic_order": "ferromagnetic", "kind_of_order_is_decided_in_this_method": false}, "notes_on_the_results": {"notes": ["The remaining notes are on the crystal's structure and ground state.", "The magnetic order is undecided, since the lowest states are too close to rank with confidence."]}, "run_times": {"this_property": ["Our DFT code, r²SCAN single point with Bader charges (8 atoms, 840 k-points, spin-polarised): 2.3 min on 16 vCPUs (AMD EPYC)."]}}